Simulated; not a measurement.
{"formula": "Mg3HgTe4", "space_group": "P-43m", "property": "point defect", "of": {"defect": "Li on Hg's site"}, "method": {"name": "DD-RSH-CAM supercell at one k-point, with the atoms held where r²SCAN+rVV10 left them after a search in PBEsol, and corrected for its size", "program": "VASP 6.6.1, with our DFT code for the band gap and the permittivities, and pydefect 0.10.1 for the correction", "known_error": "Four deep acceptors' levels were 0.4 to 1.2 eV deeper than measured."}, "notes": ["Charges from +1 to −1 were calculated, in a supercell of 48 atoms whose images lie 11.2 Å apart. There, at one mean-value k-point, away from Γ, VASP relaxed ten defect structures with PBEsol, and then, with r²SCAN+rVV10, the best at each charge that the defect held. A relaxation stops, often at its first step in the second functional, once it is predicted to gain under 4 meV more in the first or 8 meV in the second, and that gain is counted. One that runs out of steps may have up to 50 meV left. The size correction (after Kumagai and Oba) uses a static permittivity of 10.0.", "This Li has no valence electron left to give once the defect's charge is −1, so at +1 the further holes are on the host's atoms. Only the nearest neighbours are listed, so longer bonds may be left out.", "The remaining notes are on the crystal's structure and ground state.", "The gap in r²SCAN+rVV10 is typically 20 to 30% too narrow, by our tests.", "With spin–orbit coupling a gap in r²SCAN+rVV10 is usually too narrow, so it needn't be nearer the real one than the gap without."], "caution": "Some of these results are doubtful; see the notes after them.", "values": {"host_band_gap_eV": 2.52, "stable_charges": [1, -1], "further_charges_may_be_stable": true, "transition_levels": [{"charges": "+1/-1", "above_valence_band_eV": 0.39, "below_conduction_band_eV": 2.12}]}, "structure": {"cell": {"a": 6.459}, "sites": [["Mg", "3c", 0, 0.5, 0.5], ["Hg", "1a", 0, 0, 0], ["Te", "4e", 0.2538, 0.2538, 0.2538]], "relaxed_in": "r²SCAN+rVV10", "starting_structure": "a calculated one, made by putting other elements into a structure from the Materials Project or the Crystallography Open Database and relaxing it with the learned potential PET-OMat"}, "ground_state": {"method": "r²SCAN+rVV10", "program": "our DFT code", "energy_above_hull_meV_per_atom": 10, "magnetic_order": "none"}, "notes_on_the_results": {"notes": ["VASP then ran DD-RSH-CAM on three of the defect's structures and on the perfect cell, with the atoms held. Those are the states that were stable in r²SCAN or might become so, and the hybrid hasn't tested any other charge. The valence-band top is the perfect cell's highest level, moved by r²SCAN's step from its k-point to the true top, and the gap of 2.5 eV is DD-RSH-CAM's by our DFT code. These values leave out spin–orbit coupling, which narrows the ground state's gap by 0.24 eV. DD-RSH-CAM's share of exact exchange falls from 100% at short range to 16% at long range, which is the inverse of the crystal's electronic permittivity, and is half way between at 0.4 Å.", "As the Fermi level rises through the gap, the defect's charge goes from +1 to −1. (+1/−1) lies 0.39 eV above the valence-band top and 2.12 eV below the conduction-band bottom. It takes more than one electron at once, but there the charge 0 lies 0.06 eV higher, so near that a negative U isn't shown.", "Counting from the valence-band top, the study from r²SCAN+rVV10's energies, in HSE06's gap of 2.0 eV, has (0/−1) at 0.35 eV. That puts (0/−1) 1.64 eV below HSE06's conduction-band bottom. That study's energy at a charge of 0 isn't plain r²SCAN's, whose self-interaction tends to spread a carrier. The trapped hole's energy is taken from its orbital, as calculated in the same structure without that carrier.", "At a charge of −1, it has 4 Te at 2.75 Å, where Hg had 4 Te at 2.84 Å. At a charge of +1, it has 4 Te at 2.63 to 2.83 Å, where Hg had 4 Te at 2.84 Å, and lies 0.5 Å off the site, and 2 Te atoms have moved 0.9 Å off their sites, and two Te have formed a bond of 2.84 Å.", "With self-interaction taken out, the study in r²SCAN traps a hole 0.35 eV from the valence-band top, at a charge of 0. Methods can differ by half an eV or more on such a carrier, even on one structure.", "No starting structure put a second hole into the first one's distortion, so a state with two may lie lower than any here, which would deepen its level or add one."]}, "run_times": {"this_property": ["Our DFT code, r²SCAN DFPT permittivity and Born charges with their ground state (8 atoms, 54 k-points, further k-points of its own for the field's response): 50 s on 4 vCPUs (AMD EPYC).", "Our DFT code, RPA@r²SCAN dielectric matrix at one q-point with its ground state (8 atoms, 4 k-points, 1,124 empty bands, 150 eV screening cutoff): 26 s on 16 vCPUs (AMD EPYC).", "Our DFT code, DD-RSH-CAM single point (8 atoms, 32 k-points): 21 s on 16 vCPUs (AMD EPYC).", "Our DFT code, r²SCAN single point, 2 runs (8 atoms): 6 s (128 k-points) and 9 s (32 k-points) on 4 vCPUs (AMD EPYC).", "Our DFT code, r²SCAN single point with band energies, 3 runs (8 atoms): from 5 s (32 k-points, bands at 4 k-points) to 6 s (5×5×5 k-mesh, bands at 4 k-points) on 4 vCPUs, summing to 17 s.", "Our DFT code, HSE06 single point (8 atoms, 32 k-points): 12 s on 16 vCPUs (AMD EPYC).", "Our DFT code, r²SCAN DFPT Γ-point phonons, permittivity and Born charges with their ground state (8 atoms, 54 k-points, further k-points of its own for the field's response): 3.1 min on 4 vCPUs (Intel Xeon Platinum 8488C).", "pydefect, finite-size charge corrections, 17 runs: 2 to 4 s each on 4 vCPUs (AMD EPYC), summing to 48 s.", "Its runs, timed or not, include those on the perfect crystal, and the semilocal search for the defect's structures."]}}